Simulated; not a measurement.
{"formula": "Ca2Pt4Ga3Sn", "space_group": "P-4m2", "property": "optical response and colour of a metal", "method": {"name": "r²SCAN", "program": "dft", "known_error": "In our tests on 21 metals, its reflectance near 633 nm missed the measured one by 4 percentage points in the median, but by 19 to 28 in copper, TiN and AuAl₂, and in an earlier test by 38 in VN."}, "notes": ["The spectrum is that of independent particles, without local fields or spin–orbit coupling. The free electrons' damping isn't calculated, but taken as 0.1 eV. The transitions between bands are smeared by 0.1 eV, and their lifetimes, which would smooth peaks and dips, are left out.", "A reflectance is a flat surface's at normal incidence, and the colour is that of its mirror reflection in daylight. They and ε are means over polarisations. The film is free-standing and has that mean ε, and the sunlight is AM1.5G. The sphere is far smaller than the wavelength, and a value for a range is a mean over photon energy.", "The lowest plasmon is taken as the first energy at which ε₁ rises through zero with an ε₂ under 2, or under 5 if that zero is sharp. The strongest peak of energy loss can lie far higher. Over 8 eV ε₁ often grazes zero, so the plasmon can be many eV wide, and another zero could have counted. Its energy hasn't been tested against measurement."], "structure": {"cell": {"a": 4.203, "c": 10.956}, "sites": [["Ca", "2g", 0, 0.5, 0.2439], ["Pt", "1a", 0, 0, 0], ["Pt", "1b", 0.5, 0.5, 0], ["Pt", "2g", 0, 0.5, 0.6462], ["Ga", "1c", 0.5, 0.5, 0.5], ["Ga", "2g", 0, 0.5, 0.8707], ["Sn", "1d", 0, 0, 0.5]], "relaxed_in": "r²SCAN", "starting_structure": "a calculated one from the Alexandria database"}, "values": {"unscreened_plasma_energy_of_free_electrons_eV": 3.9, "least_unscreened_plasma_energy_over_polarisations_eV": 2.81, "polarisation_of_plasmon_and_onset": "across c", "lowest_plasmon_eV": 13.31, "interband_onset_eV": null, "reflectance_percent": {"450 nm": 54, "550 nm": 68, "633 nm": 68, "650 nm": 68}, "permittivity_at_633_nm": {"ε1": -12, "ε2": 18}, "interband_ε2": {"0.5 eV": 89, "0.75 eV": 51, "1 eV": 43, "1.25 eV": 38, "1.5 eV": 29, "2 eV": 17, "3 eV": 7.1, "5 eV": 6.7}, "plasmonic_quality_−ε1/ε2_at_633_nm": 0.71, "colour_CIELAB": {"L*": 85, "a*": -3, "b*": 11, "C*": 12}, "sunlight_absorbed_by_an_opaque_piece_percent": 34, "daylight_through_a_10_nm_film_percent": 31, "width_of_hyperbolic_range_eV": 0.0, "absorption_of_a_small_sphere_in_water_um2_per_um3": {"400 to 700 nm": 26, "700 to 1350 nm": 4.3}, "mean_interband_ε2_from_800_to_2500_nm": 45}, "ground_state": {"method": "r²SCAN", "program": "dft", "energy_above_hull_meV_per_atom": 25, "magnetic_order": "none"}, "notes_on_the_results": {"notes": ["The free electrons' plasma energy is 3.90 eV (4.3 across c and 2.8 along c). The plasmon is given for light polarised across c, where the crystal conducts best. That polarisation's ε₁ first rises through zero at 4.53 eV, but with an ε₂ of 5.5 that is too damped to count as a plasmon. The lowest zero that is sharp, or has little loss, is the plasmon at 13.31 eV.", "For light polarised across c, the ε₂ of the transitions between bands is already over 1 at 0.3 eV, the lowest energy that is looked at, so no onset is given. A clear window, in which it stays under 1 just above the plasmon, is looked for only where the plasmon lies under 5 eV.", "At 633 nm, by axis, ε is −9.3 + 18i across c and −19 + 17i along c. Depending on the polarisation, it reflects 64% across c and 76% along c, a contrast of 12 points.", "The absorption of a small sphere of it in water has no strong, clear peak between 0.5 and 5 eV, but rises to 61 μm² per μm³ by 5 eV. The sphere's plasmon needs ε₁ near −3.5 and a small ε₂.", "From 3.27 eV to 4.52 eV, ε₁ is negative for one polarisation and positive for another, and that is the widest of several such stretches. But to count as hyperbolic it has to be larger in size than ε₂ in both, and no such range is 0.05 eV wide. Within that stretch it comes nearest at 3.52 eV, where ε is −1.6 + 7.3i across c and 1.1 + 6.4i along c."]}, "run_times": {"this_property": ["r²SCAN single point with independent-particle optics (10 atoms, 300 k-points, 75-point k-mesh for the optics, 163 bands, k·p interpolation between the k-points): 1.9 min on 4 vCPUs (AMD EPYC)."]}}